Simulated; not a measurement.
{"formula": "Ag3CuF6", "space_group": "P2_1/c", "property": "magnetic ground state among collinear orders", "method": {"name": "r²SCAN", "program": "dft", "known_error": "On insulators without a U in our tests, it told rightly whether a magnet has a net moment or is an antiferromagnet in 124 of 135, missed measured ordered moments by 0.4 μB on average, and gave an order to 9 of 22 that really have none. Its competing phases and elements may have used one too. Put on one zero, their energies agreed within 0.13 meV per atom in nine of ten, but about one magnetic run in fifty ended in another state."}, "notes": ["The moments are spins alone, and a site's is that within a sphere whose radius is about 0.4 of its atom's shortest bond.", "A label such as Ag1 counts that element's sites, in the structure's order."], "caution": "Some of these results are doubtful; see the notes after them.", "structure": {"cell": {"a": 5.666, "b": 5.894, "c": 9.676, "beta": 123.96}, "sites": [["Ag", "2a", 0, 0, 0], ["Ag", "4e", 0.2226, 0.0597, 0.7472], ["Cu", "2d", 0.5, 0, 0.5], ["F", "4e", 0.1752, 0.1744, 0.4522], ["F", "4e", 0.2715, 0.7294, 0.4334], ["F", "4e", 0.3903, 0.0477, 0.2754]], "relaxed_in": "r²SCAN", "starting_structure": "a calculated one from the Open Quantum Materials Database"}, "values": {"magnetic_order": "antiferromagnetic", "kind_of_order_is_decided_in_this_method": true, "net_moment_μB_per_formula_unit": 0.0, "site_moments_μB": {"Ag1": [0.06, -0.06], "Ag2": [0.03, -0.03, 0.0], "Cu": [1.06, -1.06], "F1": [0.1, -0.1], "F2": [0.1, -0.1], "F3": [0.1, -0.1]}, "list_of_orders": [{"order": "the ground state's order (spins opposed in 1/3 of the Cu–Cu pairs at 5.67 Å, half at 5.79 Å and all at 5.89 Å)", "energy_meV_per_magnetic_atom": -11.5}, {"order": "spins opposed in all of the Cu–Cu pairs at 5.67 Å, none at 5.79 Å and none at 5.89 Å", "energy_meV_per_magnetic_atom": -9.8}, {"order": "spins opposed in 1/3 of the Cu–Cu pairs at 5.67 Å, all at 5.79 Å and none at 5.89 Å", "energy_meV_per_magnetic_atom": -8.9}, {"order": "spins opposed in 2/3 of the Cu–Cu pairs at 5.67 Å, half at 5.79 Å and none at 5.89 Å", "energy_meV_per_magnetic_atom": -7.4}, {"order": "parallel spins", "energy_meV_per_magnetic_atom": 0}]}, "ground_state": {"method": "r²SCAN", "program": "dft", "energy_above_hull_meV_per_atom": 0}, "notes_on_the_results": {"notes": ["By their coarse meshes of k-points, the list's energies can be several meV off.", "Spins are opposed in 1/3 of the Cu–Cu pairs at 5.67 Å and in half at 5.79 Å. The spins form (010) layers 2.9 Å apart, two up and two down.", "This is the lowest state found from nine collinear starts. The list's distances and energies, per Cu, are from rougher runs with fewer k-points, on the structure relaxed from parallel spins. With the full k-points, and relaxed only where that promised a gain, this state lies 11.4 meV per Cu below parallel spins. Relaxing this order promised next to no gain, so its structure is the one to which the parallel start relaxed. The list leaves out further states, from −6.9 up.", "Without a U, the gap in r²SCAN of a compound with moments on an open d shell can be several times too narrow."]}}